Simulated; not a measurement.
{"material": "Hf₃Rh₅ on Ge(001)", "family": "metallic compounds on silicon and germanium", "design": {"semiconductor": "Ge", "face": "(001)", "contact": "Hf3Rh5"}, "name": "Hf₃Rh₅ on Ge(001)", "semiconductor": "Ge", "semiconductor_face": "(001)", "contact": "Hf3Rh5", "contact_structure": "relaxed from COD 1523697", "contact_space_group": "Pbam", "spin": "none, so any magnetic order is left out", "terminating_element": null, "segregated_element": null, "method": "Periodic cells of alternating semiconductor and contact, each with two interfaces and its own orientation of the contact, which takes the strain. The learned potential PET-MAD chose each cell's endings and arrangement. Our DFT code then relaxed all but the semiconductor's middle in r²SCAN (PAW, 480 eV). A barrier joins r²SCAN's Fermi level to the bulk's HSE06 band edges through the electrostatic potential in that middle, with spin–orbit coupling in the valence edge. It and the interface energy are means of the cell's two interfaces. The interface energy is against the bulk semiconductor and the strained contact, whose strain energy is the learned potential's, at the chemical potentials given, which are in the middle of any range that is left free, and against the pure element for any added atoms. That with no reservoir has each cell at the potentials that favour it least, of those that the two crystals allow. A relaxation has settled once its forces are under 0.12 eV/Å and the next step promises under 0.03 eV, or once they are under 0.35 eV/Å and two steps have gained under 0.03 eV.", "check_against_measurements": {"summary": "This method failed its comparison with measurements on such contacts. Against published barriers of 12 compound contacts on Si and Ge, half of them sputtered nitrides and most with one reading, it was 0.30 eV off (root mean square). The difference between two contacts was 0.36 eV off, which is worse than the 0.26 eV of predicting none, and had the right sign in only 7 of 18 pairs that differ by 0.2 eV or more. Three of the nitrides, including the worst miss, had an amorphous layer at the interface, which the calculation lacks, but it fails without them too. SiGe and interface energies are unchecked. So these values are this method's, and aren't known to be a real contact's.", "properties": {}}, "known_limit": "In the comparison with measurements, six of the seven contacts on Ge whose electron barriers were calculated under 0.35 eV measure 0.49 to 0.60 eV. So a low calculated electron barrier on Ge, or a high one for holes, is probably not a real contact's.", "notes": ["every interface is clean and at 0 K; the search lets the outer 3 to 4 Å of each crystal mix, which for a reactive metal can take up most or all of the contact, as that may be only 11 Å thick", "the search is short and can miss the lowest arrangement, and the barriers have no image lowering or band bending", "the k-mesh is shifted to leave out the zone's centre, so states at a band's very edge aren't sampled; a negative barrier means that the Fermi level lies in the band, and its size is rough", "VASP supplied the band edges' small steps from the k-mesh to the true extrema, and the spin–orbit shift"], "caution": "Some of these results are doubtful; see the notes after them.", "electron_barrier_eV": 0.64, "hole_barrier_eV": 0.01, "hse06_band_gap_eV": 0.65, "interface_energy_J_per_m2": 0.7, "interface_energy_with_no_reservoir_J_per_m2": 1.04, "values_are": "means over the cells", "cells_without_a_result": 0, "barrier_standard_error_eV": 0.08, "barrier_standard_error_is": "from the 0.14 eV by which such a contact's cells usually scatter", "chemical_potentials_against_the_elements_eV": {"Ge": 0.0, "Hf": -1.26, "Rh": -0.76}, "cells": [{"contact_face": "(010)", "contact_strains_percent": [1.8, -0.2], "area_angstrom2": 96.6, "formula": "Ge96Hf32Rh59", "electron_barrier_eV": 0.62, "hole_barrier_eV": 0.03, "interface_energy_J_per_m2": 0.76, "depth_of_the_deepest_atom_whose_bonding_differs_from_the_bulks_angstrom": 4.1, "k_mesh": [6, 2, 1], "largest_force_eV_per_angstrom": 0.08, "relaxation_settled": true, "thickest_mixed_layer_angstrom": 1.2, "contact_atoms": 91, "contact_atoms_over_3.6_angstrom_from_the_semiconductors": 53, "structure_from_the_learned_potential": {"lattice_angstrom": [[4.013, 4.013, 0.0], [-12.04, 12.04, 0.0], [3.453, -4.961, 37.488]], "species": ["Rh", "Rh", "Rh", "Rh", "Hf", "Hf", "Hf", "Hf", "Rh", "Rh", "Rh", "Rh", "Rh", "Rh", "Rh", "Rh", "Hf", "Hf", "Hf", "Hf", "Rh", "Ge", "Ge", "Rh", "Ge", "Rh", "Ge", "Ge", "Ge", "Rh", "Rh", "Ge", "Ge", "Ge", "Ge", "Ge", "Ge", "Ge", "Ge", "Ge", "Ge", "Ge", "Ge", "Ge", "Ge", "Ge", "Ge", "Ge", "Ge", "Ge", "Ge", "Ge", "Ge", "Ge", "Ge", "Ge", "Ge", "Ge", "Ge", "Ge", "Ge", "Ge", "Ge", "Ge", "Ge", "Ge", "Ge", "Ge", "Ge", "Ge", "Ge", "Ge", "Ge", "Ge", "Ge", "Ge", "Ge", "Ge", "Ge", "Ge", "Ge", "Ge", "Ge", "Ge", "Ge", "Ge", "Ge", "Ge", "Ge", "Ge", "Ge", "Ge", "Ge", "Ge", "Ge", "Ge", "Ge", "Ge", "Ge", "Ge", "Ge", "Ge", "Ge", "Ge", "Ge", "Ge", "Ge", "Ge", "Ge", "Ge", "Ge", "Ge", "Ge", "Ge", "Ge", "Rh", "Rh", "Rh", "Ge", "Ge", "Ge", "Ge", "Ge", "Ge", "Rh", "Rh", "Rh", "Hf", "Hf", "Hf", "Hf", "Rh", "Rh", "Rh", "Rh", "Rh", "Rh", "Rh", "Rh", "Hf", "Hf", "Hf", "Hf", "Rh", "Rh", "Rh", "Rh", "Hf", "Hf", "Hf", "Hf", "Rh", "Rh", "Rh", "Rh", "Rh", "Rh", "Rh", "Rh", "Hf", "Hf", "Hf", "Hf", "Rh", "Rh", "Rh", "Rh", "Rh", "Rh", "Rh", "Rh", "Hf", "Hf", "Hf", "Hf", "Rh", "Rh", "Rh", "Rh", "Hf", "Hf", "Hf", "Hf", "Rh", "Rh", "Rh", "Rh"], "cartesian_positions_angstrom": [[-2.658, 4.514, -15.565], [-8.755, 10.592, -15.416], [0.278, 1.556, -15.482], [-5.684, 7.54, -15.371], [2.425, 3.645, -15.105], [-0.565, 6.656, -15.113], [-6.698, 12.782, -14.991], [-3.585, 9.694, -14.949], [-3.062, 7.033, -14.128], [-6.084, 10.105, -14.019], [-0.051, 4.158, -14.077], [-9.249, 13.213, -13.978], [1.892, 6.168, -14.02], [-4.983, 5.212, -13.883], [-8.093, 8.294, -13.764], [-7.206, 15.276, -13.766], [-8.748, 10.847, -12.831], [-2.388, 4.574, -12.921], [-5.6, 7.668, -12.756], [0.201, 1.735, -12.768], [2.259, 3.565, -12.415], [-6.065, 11.791, -12.324], [-2.759, 8.525, -12.344], [-0.768, 6.957, -12.261], [-7.926, 13.862, -11.874], [-4.128, 10.359, -11.626], [1.376, 5.832, -11.671], [-4.375, 5.368, -11.264], [-7.839, 8.785, -11.193], [-9.956, 12.61, -11.176], [-0.36, 4.238, -11.234], [-2.009, 5.997, -10.268], [-5.995, 14.01, -10.202], [1.244, 2.585, -10.138], [-5.828, 9.82, -9.973], [-2.341, 10.072, -9.91], [-1.291, 2.159, -9.666], [-10.009, 12.077, -8.741], [-2.097, 7.953, -8.626], [-6.077, 11.968, -8.644], [-1.894, 4.191, -8.516], [-5.98, 7.96, -8.386], [2.063, 4.115, -8.414], [-0.016, 8.036, -7.212], [-8.059, 12.044, -7.197], [-4.081, 12.033, -7.132], [-11.927, 11.992, -7.14], [-3.972, 7.959, -7.032], [0.042, 4.136, -7.008], [-8.045, 10.046, -5.714], [-8.014, 14.014, -5.698], [-4.018, 5.956, -5.668], [-4.015, 10.029, -5.685], [0.016, 2.009, -5.71], [0.006, 6.12, -5.648], [-2.007, 10.033, -4.257], [-6.02, 10.033, -4.257], [2.007, 6.02, -4.257], [-2.007, 6.02, -4.257], [-6.02, 14.047, -4.257], [2.007, 2.007, -4.257], [-6.02, 8.027, -2.838], [-6.02, 12.04, -2.838], [-2.007, 4.013, -2.838], [-2.007, 8.027, -2.838], [-10.033, 12.04, -2.838], [2.007, 4.013, -2.838], [0.0, 8.027, -1.419], [-4.013, 8.027, -1.419], [4.013, 4.013, -1.419], [0.0, 4.013, -1.419], [-4.013, 12.04, -1.419], [-8.027, 12.04, -1.419], [-4.013, 6.02, 0.0], [-4.013, 10.033, 0.0], [0.0, 2.007, 0.0], [0.0, 6.02, 0.0], [-8.027, 10.033, 0.0], [-8.027, 14.047, 0.0], [2.007, 6.02, 1.419], [-2.007, 6.02, 1.419], [-6.02, 14.047, 1.419], [2.007, 2.007, 1.419], [-2.007, 10.033, 1.419], [-6.02, 10.033, 1.419], [-2.007, 4.013, 2.838], [-2.007, 8.027, 2.838], [-10.033, 12.04, 2.838], [2.007, 4.013, 2.838], [-6.02, 8.027, 2.838], [-6.02, 12.04, 2.838], [4.013, 4.013, 4.257], [0.0, 4.013, 4.257], [-4.013, 12.04, 4.257], [-8.027, 12.04, 4.257], [0.0, 8.027, 4.257], [-4.013, 8.027, 4.257], [0.077, 1.953, 5.648], [-0.068, 6.063, 5.76], [-8.068, 10.066, 5.635], [-7.968, 14.072, 5.744], [-4.025, 6.012, 5.736], [-4.005, 9.996, 5.657], [-6.057, 10.081, 6.98], [-1.94, 2.066, 7.017], [-2.054, 9.974, 7.145], [-9.988, 13.89, 7.163], [-9.951, 10.176, 7.205], [-2.096, 5.92, 7.32], [1.487, 4.005, 8.156], [-6.646, 8.086, 8.25], [-5.893, 12.052, 8.401], [-0.987, 3.684, 8.67], [-2.069, 7.96, 8.76], [-9.511, 12.086, 8.951], [-2.344, 5.294, 9.874], [-4.229, 11.996, 10.215], [-7.344, 12.508, 10.259], [-3.578, 9.692, 10.234], [-0.103, 7.621, 10.279], [0.268, 2.031, 10.341], [2.501, 4.262, 10.338], [-5.595, 7.838, 10.395], [-9.305, 10.042, 10.88], [-11.188, 11.692, 11.088], [-2.116, 2.595, 11.228], [-5.103, 5.609, 11.289], [-0.26, 4.774, 11.6], [-6.287, 10.513, 11.527], [-2.99, 7.423, 11.618], [-9.251, 13.749, 11.675], [-2.633, 5.107, 12.724], [0.338, 2.268, 12.777], [-3.626, 10.175, 12.7], [2.345, 4.215, 12.806], [-8.615, 11.382, 12.733], [-0.612, 7.164, 12.815], [-5.606, 8.202, 12.766], [-6.677, 13.335, 12.849], [-8.164, 8.677, 13.71], [-11.204, 11.79, 13.876], [-2.118, 2.703, 13.919], [-5.133, 5.696, 13.901], [-6.246, 10.627, 14.157], [-0.225, 4.638, 14.295], [-3.205, 7.587, 14.279], [-9.315, 13.712, 14.316], [-4.033, 9.826, 15.397], [-7.044, 12.846, 15.429], [1.987, 3.872, 15.531], [-1.007, 6.852, 15.525], [-6.05, 7.837, 15.431], [-9.045, 10.828, 15.373], [-0.019, 1.875, 15.528], [-3.008, 4.847, 15.499], [-1.806, 9.096, 16.624], [-4.791, 12.068, 16.501], [-7.802, 15.086, 16.577], [1.206, 6.092, 16.667], [-3.922, 6.956, 17.059], [-6.936, 9.936, 16.96], [-9.94, 12.949, 17.01], [-0.932, 3.967, 17.091], [-4.432, 9.444, 18.043], [-7.462, 12.418, 18.006], [1.533, 3.405, 18.098], [-1.44, 6.457, 18.143], [-6.445, 7.431, 18.217], [-9.467, 10.405, 18.171], [-0.48, 1.388, 18.245], [-3.447, 4.444, 18.285], [-1.927, 8.956, 19.308], [-4.919, 11.946, 19.206], [-7.949, 14.964, 19.244], [1.051, 5.963, 19.343], [-3.806, 7.091, 19.776], [-6.788, 10.065, 19.641], [-9.818, 13.081, 19.672], [-0.815, 4.103, 19.792], [-6.073, 7.852, 20.828], [-9.023, 10.836, 20.757], [-0.014, 1.836, 20.774], [-3.05, 4.847, 20.888], [-4.037, 9.861, 20.876], [-7.029, 12.838, 20.755], [1.981, 3.845, 20.896], [-1.063, 6.848, 21.007]]}, "structure_relaxed_in_r2scan": {"lattice_angstrom": [[4.013, 4.013, 0.0], [-12.04, 12.04, 0.0], [3.349, -5.04, 37.465]], "species": ["Rh", "Rh", "Rh", "Rh", "Hf", "Hf", "Hf", "Hf", "Rh", "Rh", "Rh", "Rh", "Rh", "Rh", "Rh", "Rh", "Hf", "Hf", "Hf", "Hf", "Rh", "Ge", "Ge", "Rh", "Ge", "Rh", "Ge", "Ge", "Ge", "Rh", "Rh", "Ge", "Ge", "Ge", "Ge", "Ge", "Ge", "Ge", "Ge", "Ge", "Ge", "Ge", "Ge", "Ge", "Ge", "Ge", "Ge", "Ge", "Ge", "Ge", "Ge", "Ge", "Ge", "Ge", "Ge", "Ge", "Ge", "Ge", "Ge", "Ge", "Ge", "Ge", "Ge", "Ge", "Ge", "Ge", "Ge", "Ge", "Ge", "Ge", "Ge", "Ge", "Ge", "Ge", "Ge", "Ge", "Ge", "Ge", "Ge", "Ge", "Ge", "Ge", "Ge", "Ge", "Ge", "Ge", "Ge", "Ge", "Ge", "Ge", "Ge", "Ge", "Ge", "Ge", "Ge", "Ge", "Ge", "Ge", "Ge", "Ge", "Ge", "Ge", "Ge", "Ge", "Ge", "Ge", "Ge", "Ge", "Ge", "Ge", "Ge", "Ge", "Ge", "Ge", "Ge", "Rh", "Rh", "Rh", "Ge", "Ge", "Ge", "Ge", "Ge", "Ge", "Rh", "Rh", "Rh", "Hf", "Hf", "Hf", "Hf", "Rh", "Rh", "Rh", "Rh", "Rh", "Rh", "Rh", "Rh", "Hf", "Hf", "Hf", "Hf", "Rh", "Rh", "Rh", "Rh", "Hf", "Hf", "Hf", "Hf", "Rh", "Rh", "Rh", "Rh", "Rh", "Rh", "Rh", "Rh", "Hf", "Hf", "Hf", "Hf", "Rh", "Rh", "Rh", "Rh", "Rh", "Rh", "Rh", "Rh", "Hf", "Hf", "Hf", "Hf", "Rh", "Rh", "Rh", "Rh", "Hf", "Hf", "Hf", "Hf", "Rh", "Rh", "Rh", "Rh"], "cartesian_positions_angstrom": [[-2.609, 4.568, -15.537], [-8.693, 10.612, -15.386], [0.331, 1.604, -15.458], [-5.622, 7.577, -15.36], [2.489, 3.684, -15.105], [-0.516, 6.689, -15.119], [-6.637, 12.807, -14.974], [-3.539, 9.725, -14.97], [-3.038, 7.064, -14.138], [-6.068, 10.139, -14.02], [-0.028, 4.204, -14.068], [-9.257, 13.212, -13.921], [1.907, 6.193, -13.983], [-4.929, 5.226, -13.846], [-8.037, 8.293, -13.749], [-7.197, 15.242, -13.724], [-8.658, 10.856, -12.794], [-2.336, 4.614, -12.895], [-5.569, 7.686, -12.739], [0.261, 1.76, -12.771], [2.294, 3.675, -12.46], [-6.011, 11.799, -12.256], [-2.715, 8.516, -12.332], [-0.691, 6.965, -12.285], [-8.173, 13.867, -11.773], [-4.087, 10.323, -11.62], [1.412, 5.857, -11.627], [-4.348, 5.381, -11.252], [-7.82, 8.749, -11.176], [-10.206, 12.26, -11.115], [-0.31, 4.22, -11.195], [-1.982, 5.948, -10.26], [-6.106, 13.868, -10.242], [1.256, 2.46, -10.151], [-5.839, 9.858, -9.99], [-2.334, 10.054, -9.891], [-1.279, 2.139, -9.6], [-10.07, 12.024, -8.667], [-2.09, 7.927, -8.62], [-6.094, 11.952, -8.586], [-1.944, 4.164, -8.462], [-5.973, 7.983, -8.41], [2.044, 4.05, -8.444], [-0.045, 8.032, -7.168], [-8.082, 12.052, -7.171], [-4.06, 12.042, -7.132], [-11.981, 11.978, -7.103], [-3.976, 7.957, -7.031], [0.033, 4.12, -7.023], [-8.048, 10.043, -5.705], [-8.02, 14.01, -5.669], [-4.024, 5.966, -5.654], [-4.014, 10.031, -5.688], [0.007, 2.01, -5.705], [0.009, 6.094, -5.641], [-2.007, 10.033, -4.257], [-6.02, 10.033, -4.257], [2.007, 6.02, -4.257], [-2.007, 6.02, -4.257], [-6.02, 14.047, -4.257], [2.007, 2.007, -4.257], [-6.02, 8.027, -2.838], [-6.02, 12.04, -2.838], [-2.007, 4.013, -2.838], [-2.007, 8.027, -2.838], [-10.033, 12.04, -2.838], [2.007, 4.013, -2.838], [0.0, 8.027, -1.419], [-4.013, 8.027, -1.419], [4.013, 4.013, -1.419], [0.0, 4.013, -1.419], [-4.013, 12.04, -1.419], [-8.027, 12.04, -1.419], [-4.013, 6.02, 0.0], [-4.013, 10.033, 0.0], [0.0, 2.007, 0.0], [0.0, 6.02, 0.0], [-8.027, 10.033, 0.0], [-8.027, 14.047, 0.0], [2.007, 6.02, 1.419], [-2.007, 6.02, 1.419], [-6.02, 14.047, 1.419], [2.007, 2.007, 1.419], [-2.007, 10.033, 1.419], [-6.02, 10.033, 1.419], [-2.007, 4.013, 2.838], [-2.007, 8.027, 2.838], [-10.033, 12.04, 2.838], [2.007, 4.013, 2.838], [-6.02, 8.027, 2.838], [-6.02, 12.04, 2.838], [4.013, 4.013, 4.257], [0.0, 4.013, 4.257], [-4.013, 12.04, 4.257], [-8.027, 12.04, 4.257], [0.0, 8.027, 4.257], [-4.013, 8.027, 4.257], [0.087, 1.954, 5.643], [-0.043, 6.07, 5.75], [-8.044, 10.069, 5.613], [-7.967, 14.071, 5.734], [-4.004, 6.009, 5.725], [-3.988, 9.989, 5.657], [-6.04, 10.094, 6.971], [-1.923, 2.076, 7.013], [-2.021, 9.991, 7.126], [-9.982, 13.9, 7.162], [-9.929, 10.175, 7.166], [-2.055, 5.971, 7.287], [1.485, 4.022, 8.155], [-6.641, 8.092, 8.233], [-5.859, 12.07, 8.37], [-1.004, 3.724, 8.625], [-2.116, 8.031, 8.788], [-9.45, 12.063, 8.892], [-2.332, 5.392, 9.801], [-4.206, 12.028, 10.204], [-7.316, 12.474, 10.212], [-3.641, 9.705, 10.219], [-0.039, 7.708, 10.303], [0.294, 2.02, 10.27], [2.508, 4.248, 10.334], [-5.57, 7.824, 10.34], [-9.369, 10.012, 10.904], [-11.209, 11.704, 11.164], [-2.103, 2.586, 11.214], [-5.153, 5.618, 11.296], [-0.244, 4.758, 11.57], [-6.379, 10.499, 11.53], [-3.019, 7.455, 11.618], [-9.273, 13.728, 11.653], [-2.642, 5.112, 12.659], [0.306, 2.24, 12.737], [-3.722, 10.129, 12.711], [2.337, 4.224, 12.809], [-8.684, 11.352, 12.745], [-0.62, 7.169, 12.786], [-5.756, 8.159, 12.712], [-6.735, 13.286, 12.847], [-8.228, 8.657, 13.766], [-11.234, 11.765, 13.909], [-2.145, 2.699, 13.916], [-5.186, 5.7, 13.91], [-6.301, 10.594, 14.172], [-0.237, 4.637, 14.252], [-3.249, 7.583, 14.244], [-9.354, 13.712, 14.292], [-4.063, 9.826, 15.414], [-7.074, 12.843, 15.438], [1.973, 3.882, 15.543], [-1.033, 6.849, 15.509], [-6.054, 7.827, 15.432], [-9.058, 10.832, 15.406], [-0.04, 1.877, 15.481], [-3.047, 4.838, 15.446], [-1.812, 9.102, 16.623], [-4.805, 12.078, 16.54], [-7.806, 15.106, 16.596], [1.19, 6.113, 16.664], [-3.924, 6.964, 17.038], [-6.941, 9.946, 16.97], [-9.948, 12.98, 17.001], [-0.934, 3.98, 17.049], [-4.442, 9.443, 18.047], [-7.466, 12.424, 18.008], [1.538, 3.429, 18.092], [-1.444, 6.465, 18.116], [-6.442, 7.434, 18.231], [-9.472, 10.417, 18.184], [-0.468, 1.421, 18.216], [-3.444, 4.455, 18.254], [-1.916, 8.96, 19.301], [-4.917, 11.955, 19.228], [-7.954, 14.991, 19.244], [1.062, 5.978, 19.327], [-3.812, 7.091, 19.741], [-6.791, 10.06, 19.642], [-9.808, 13.092, 19.646], [-0.818, 4.11, 19.731], [-6.087, 7.827, 20.844], [-9.048, 10.83, 20.749], [-0.022, 1.842, 20.727], [-3.054, 4.845, 20.864], [-4.05, 9.838, 20.867], [-7.047, 12.844, 20.751], [1.964, 3.844, 20.887], [-1.062, 6.843, 20.964]]}}, {"contact_face": "(110)", "contact_strains_percent": [-1.2, -5.9], "area_angstrom2": 96.6, "formula": "Ge96Hf32Rh59", "electron_barrier_eV": 0.62, "hole_barrier_eV": 0.03, "interface_energy_J_per_m2": 0.65, "rough_electron_barriers_at_the_semiconductors_upper_and_lower_faces_from_the_field_in_its_middle_eV": [0.47, 0.77], "k_mesh": [4, 2, 1], "largest_force_eV_per_angstrom": 0.097, "relaxation_settled": true, "thickest_mixed_layer_angstrom": 2.0, "contact_atoms": 91, "contact_atoms_over_3.6_angstrom_from_the_semiconductors": 50, "structure_from_the_learned_potential": {"lattice_angstrom": [[8.027, 0.0, 0.0], [0.0, 12.04, 0.0], [3.914, 0.097, 36.736]], "species": ["Rh", "Rh", "Rh", "Rh", "Rh", "Rh", "Hf", "Hf", "Hf", "Hf", "Rh", "Rh", "Rh", "Rh", "Rh", "Rh", "Hf", "Hf", "Rh", "Rh", "Rh", "Rh", "Ge", "Ge", "Ge", "Ge", "Ge", "Ge", "Ge", "Ge", "Rh", "Ge", "Ge", "Ge", "Ge", "Ge", "Ge", "Ge", "Ge", "Ge", "Ge", "Ge", "Ge", "Ge", "Ge", "Ge", "Ge", "Ge", "Ge", "Ge", "Ge", "Ge", "Ge", "Ge", "Ge", "Ge", "Ge", "Ge", "Ge", "Ge", "Ge", "Ge", "Ge", "Ge", "Ge", "Ge", "Ge", "Ge", "Ge", "Ge", "Ge", "Ge", "Ge", "Ge", "Ge", "Ge", "Ge", "Ge", "Ge", "Ge", "Ge", "Ge", "Ge", "Ge", "Ge", "Ge", "Ge", "Ge", "Ge", "Ge", "Ge", "Ge", "Ge", "Ge", "Ge", "Ge", "Ge", "Ge", "Ge", "Ge", "Ge", "Ge", "Ge", "Ge", "Ge", "Ge", "Ge", "Ge", "Ge", "Ge", "Ge", "Ge", "Ge", "Ge", "Rh", "Ge", "Ge", "Ge", "Ge", "Rh", "Rh", "Hf", "Hf", "Rh", "Rh", "Rh", "Ge", "Hf", "Hf", "Rh", "Rh", "Hf", "Hf", "Rh", "Rh", "Rh", "Rh", "Rh", "Rh", "Hf", "Hf", "Rh", "Rh", "Rh", "Rh", "Hf", "Hf", "Hf", "Hf", "Rh", "Rh", "Rh", "Rh", "Hf", "Hf", "Rh", "Rh", "Rh", "Rh", "Hf", "Hf", "Rh", "Rh", "Rh", "Rh", "Hf", "Hf", "Rh", "Rh", "Rh", "Rh", "Hf", "Hf", "Rh", "Rh", "Rh", "Rh", "Hf", "Hf", "Hf", "Hf", "Rh", "Rh", "Rh", "Rh", "Hf", "Hf"], "cartesian_positions_angstrom": [[6.02, 7.546, -15.132], [2.007, 7.546, -15.127], [8.027, 11.917, -15.062], [4.014, 11.912, -15.067], [4.014, 3.174, -14.318], [8.028, 3.159, -14.316], [6.024, 1.429, -14.284], [2.006, 1.429, -14.283], [6.03, 5.035, -14.163], [1.998, 5.036, -14.162], [8.027, 9.301, -14.066], [4.014, 9.29, -14.058], [8.026, 6.679, -13.42], [4.014, 6.662, -13.417], [6.026, 11.048, -13.174], [2.001, 11.049, -13.173], [1.993, 8.345, -12.52], [6.033, 8.346, -12.521], [4.016, 0.851, -12.331], [8.028, 0.889, -12.219], [6.022, 3.05, -12.257], [2.008, 3.052, -12.257], [8.027, 4.344, -12.058], [4.016, 4.422, -12.046], [4.012, 10.502, -11.743], [8.025, 10.528, -11.726], [8.031, 6.568, -10.993], [4.017, 6.735, -10.994], [2.052, 1.165, -10.786], [5.975, 1.164, -10.784], [4.013, 2.749, -10.251], [2.019, 9.826, -10.023], [6.02, 9.824, -10.023], [2.031, 6.192, -9.645], [6.005, 6.192, -9.646], [2.255, 3.881, -8.776], [5.778, 3.882, -8.776], [2.006, 11.909, -8.687], [6.025, 11.907, -8.687], [2.007, 8.119, -8.236], [6.036, 8.119, -8.235], [8.029, 3.861, -7.45], [8.028, 12.01, -7.217], [4.015, 12.064, -7.22], [4.017, 4.081, -7.058], [4.02, 8.101, -6.905], [8.034, 8.028, -6.891], [4.014, 2.021, -5.714], [4.014, 6.045, -5.609], [4.014, 10.149, -5.646], [0.001, 2.003, -5.774], [0.001, 5.859, -5.75], [0.001, 10.089, -5.642], [6.02, 10.033, -4.257], [6.02, 2.007, -4.257], [6.02, 6.02, -4.257], [2.007, 10.033, -4.257], [2.007, 2.007, -4.257], [2.007, 6.02, -4.257], [6.02, 12.04, -2.838], [6.02, 4.013, -2.838], [6.02, 8.027, -2.838], [2.007, 12.04, -2.838], [2.007, 4.013, -2.838], [2.007, 8.027, -2.838], [0.0, 8.027, -1.419], [0.0, 0.0, -1.419], [0.0, 4.013, -1.419], [4.013, 8.027, -1.419], [4.013, 0.0, -1.419], [4.013, 4.013, -1.419], [0.0, 10.033, 0.0], [0.0, 2.007, 0.0], [0.0, 6.02, 0.0], [4.013, 10.033, 0.0], [4.013, 2.007, 0.0], [4.013, 6.02, 0.0], [2.007, 6.02, 1.419], [2.007, 10.033, 1.419], [2.007, 2.007, 1.419], [6.02, 6.02, 1.419], [6.02, 10.033, 1.419], [6.02, 2.007, 1.419], [2.007, 8.027, 2.838], [2.007, 12.04, 2.838], [2.007, 4.013, 2.838], [6.02, 8.027, 2.838], [6.02, 12.04, 2.838], [6.02, 4.013, 2.838], [4.013, 4.013, 4.257], [4.013, 8.027, 4.257], [4.013, 0.0, 4.257], [8.027, 4.013, 4.257], [8.027, 8.027, 4.257], [8.027, 0.0, 4.257], [4.124, 6.012, 5.682], [4.007, 10.074, 5.748], [3.97, 1.988, 5.594], [8.073, 6.051, 5.732], [7.977, 10.017, 5.816], [8.006, 1.99, 5.596], [5.981, 1.939, 6.921], [1.97, 1.865, 6.955], [2.126, 6.054, 7.095], [6.077, 6.225, 7.217], [2.019, 10.091, 7.243], [5.928, 9.988, 7.323], [5.96, 3.941, 8.265], [1.966, 3.87, 8.272], [2.647, 8.01, 8.608], [1.89, 0.247, 8.808], [5.257, 8.057, 8.9], [5.908, 0.745, 9.028], [0.159, 7.799, 9.333], [5.783, 10.518, 9.828], [3.905, 3.257, 9.817], [7.956, 3.229, 9.83], [0.249, 10.312, 9.88], [3.349, 10.355, 9.947], [3.856, 0.767, 10.336], [7.964, 0.741, 10.331], [1.846, 5.451, 10.509], [5.997, 5.513, 10.48], [5.917, 2.611, 11.131], [1.909, 2.61, 11.221], [7.938, 6.933, 11.526], [3.9, 6.826, 11.785], [1.864, 8.713, 11.824], [5.973, 8.655, 11.949], [3.924, 4.403, 12.045], [7.924, 4.376, 12.085], [5.903, 0.21, 12.254], [1.913, 0.136, 12.22], [3.967, 10.472, 12.279], [7.878, 10.494, 12.285], [7.939, 1.714, 13.048], [3.896, 1.734, 13.057], [5.94, 6.16, 13.183], [1.887, 6.18, 13.187], [5.921, 3.4, 13.736], [1.907, 3.416, 13.74], [3.913, 8.215, 13.854], [7.933, 8.194, 13.899], [5.924, 10.131, 14.313], [1.91, 10.1, 14.217], [3.899, 11.635, 14.795], [7.943, 11.646, 14.804], [3.913, 5.631, 14.794], [7.927, 5.625, 14.811], [5.917, 1.116, 15.163], [1.911, 1.133, 15.17], [3.917, 3.084, 15.565], [7.924, 3.076, 15.564], [5.923, 7.872, 15.756], [1.907, 7.87, 15.76], [5.914, 5.079, 16.337], [1.914, 5.081, 16.341], [3.905, 9.526, 16.466], [7.937, 9.535, 16.472], [5.918, 11.091, 17.303], [1.911, 11.094, 17.316], [3.914, 0.85, 17.348], [7.928, 0.847, 17.352], [3.914, 6.88, 17.347], [7.929, 6.881, 17.355], [5.922, 2.639, 17.402], [1.908, 2.642, 17.407], [3.915, 4.211, 18.224], [7.926, 4.212, 18.218], [5.922, 8.66, 18.365], [1.908, 8.658, 18.374], [5.921, 5.899, 18.92], [1.91, 5.899, 18.923], [3.915, 10.66, 19.148], [7.926, 10.655, 19.144], [5.926, 0.568, 19.523], [1.905, 0.571, 19.527], [3.916, 2.089, 19.91], [7.926, 2.099, 19.916], [3.918, 8.13, 19.966], [7.925, 8.125, 19.969], [5.917, 3.626, 20.351], [1.911, 3.624, 20.35], [3.915, 5.588, 20.757], [7.928, 5.584, 20.755], [5.924, 10.347, 21.006], [1.906, 10.346, 21.004]]}, "structure_relaxed_in_r2scan": {"lattice_angstrom": [[8.027, 0.0, 0.0], [0.0, 12.04, 0.0], [3.916, 0.076, 36.76]], "species": ["Rh", "Rh", "Rh", "Rh", "Rh", "Rh", "Hf", "Hf", "Hf", "Hf", "Rh", "Rh", "Rh", "Rh", "Rh", "Rh", "Hf", "Hf", "Rh", "Rh", "Rh", "Rh", "Ge", "Ge", "Ge", "Ge", "Ge", "Ge", "Ge", "Ge", "Rh", "Ge", "Ge", "Ge", "Ge", "Ge", "Ge", "Ge", "Ge", "Ge", "Ge", "Ge", "Ge", "Ge", "Ge", "Ge", "Ge", "Ge", "Ge", "Ge", "Ge", "Ge", "Ge", "Ge", "Ge", "Ge", "Ge", "Ge", "Ge", "Ge", "Ge", "Ge", "Ge", "Ge", "Ge", "Ge", "Ge", "Ge", "Ge", "Ge", "Ge", "Ge", "Ge", "Ge", "Ge", "Ge", "Ge", "Ge", "Ge", "Ge", "Ge", "Ge", "Ge", "Ge", "Ge", "Ge", "Ge", "Ge", "Ge", "Ge", "Ge", "Ge", "Ge", "Ge", "Ge", "Ge", "Ge", "Ge", "Ge", "Ge", "Ge", "Ge", "Ge", "Ge", "Ge", "Ge", "Ge", "Ge", "Ge", "Ge", "Ge", "Ge", "Ge", "Ge", "Rh", "Ge", "Ge", "Ge", "Ge", "Rh", "Rh", "Hf", "Hf", "Rh", "Rh", "Rh", "Ge", "Hf", "Hf", "Rh", "Rh", "Hf", "Hf", "Rh", "Rh", "Rh", "Rh", "Rh", "Rh", "Hf", "Hf", "Rh", "Rh", "Rh", "Rh", "Hf", "Hf", "Hf", "Hf", "Rh", "Rh", "Rh", "Rh", "Hf", "Hf", "Rh", "Rh", "Rh", "Rh", "Hf", "Hf", "Rh", "Rh", "Rh", "Rh", "Hf", "Hf", "Rh", "Rh", "Rh", "Rh", "Hf", "Hf", "Rh", "Rh", "Rh", "Rh", "Hf", "Hf", "Hf", "Hf", "Rh", "Rh", "Rh", "Rh", "Hf", "Hf"], "cartesian_positions_angstrom": [[6.018, 7.534, -15.159], [2.008, 7.533, -15.158], [8.026, 11.909, -15.102], [4.013, 11.91, -15.094], [4.013, 3.15, -14.299], [8.026, 3.157, -14.277], [6.028, 1.42, -14.316], [1.998, 1.418, -14.315], [6.03, 5.029, -14.124], [1.996, 5.028, -14.125], [8.027, 9.288, -14.098], [4.013, 9.265, -14.076], [8.026, 6.649, -13.428], [4.013, 6.637, -13.432], [6.028, 11.053, -13.248], [1.999, 11.053, -13.247], [1.985, 8.345, -12.524], [6.042, 8.346, -12.525], [4.013, 0.826, -12.378], [8.026, 0.867, -12.295], [6.008, 3.024, -12.272], [2.018, 3.025, -12.271], [8.026, 4.286, -11.955], [4.013, 4.404, -11.98], [4.014, 10.496, -11.739], [8.027, 10.52, -11.732], [8.027, 6.52, -10.987], [4.016, 6.734, -10.998], [2.042, 1.17, -10.754], [5.984, 1.171, -10.752], [4.013, 2.706, -10.256], [2.008, 9.82, -10.06], [6.02, 9.819, -10.059], [2.038, 6.17, -9.632], [5.992, 6.169, -9.63], [2.272, 3.865, -8.765], [5.755, 3.864, -8.764], [2.002, 11.888, -8.667], [6.026, 11.887, -8.666], [1.999, 8.126, -8.253], [6.03, 8.126, -8.252], [8.027, 3.857, -7.453], [8.027, 12.009, -7.201], [4.013, 12.066, -7.211], [4.014, 4.088, -7.04], [4.015, 8.112, -6.912], [8.028, 8.042, -6.895], [4.013, 2.026, -5.704], [4.013, 6.047, -5.606], [4.013, 10.15, -5.639], [0.0, 2.009, -5.763], [0.0, 5.858, -5.763], [0.0, 10.091, -5.636], [6.02, 10.033, -4.257], [6.02, 2.007, -4.257], [6.02, 6.02, -4.257], [2.007, 10.033, -4.257], [2.007, 2.007, -4.257], [2.007, 6.02, -4.257], [6.02, 12.04, -2.838], [6.02, 4.013, -2.838], [6.02, 8.027, -2.838], [2.007, 12.04, -2.838], [2.007, 4.013, -2.838], [2.007, 8.027, -2.838], [0.0, 8.027, -1.419], [0.0, 0.0, -1.419], [0.0, 4.013, -1.419], [4.013, 8.027, -1.419], [4.013, 0.0, -1.419], [4.013, 4.013, -1.419], [0.0, 10.033, 0.0], [0.0, 2.007, 0.0], [0.0, 6.02, 0.0], [4.013, 10.033, 0.0], [4.013, 2.007, 0.0], [4.013, 6.02, 0.0], [2.007, 6.02, 1.419], [2.007, 10.033, 1.419], [2.007, 2.007, 1.419], [6.02, 6.02, 1.419], [6.02, 10.033, 1.419], [6.02, 2.007, 1.419], [2.007, 8.027, 2.838], [2.007, 12.04, 2.838], [2.007, 4.013, 2.838], [6.02, 8.027, 2.838], [6.02, 12.04, 2.838], [6.02, 4.013, 2.838], [4.013, 4.013, 4.257], [4.013, 8.027, 4.257], [4.013, 0.0, 4.257], [8.027, 4.013, 4.257], [8.027, 8.027, 4.257], [8.027, 0.0, 4.257], [4.058, 6.013, 5.673], [4.036, 10.074, 5.719], [3.978, 1.988, 5.604], [8.014, 6.053, 5.726], [7.982, 10.024, 5.796], [8.012, 1.99, 5.601], [5.992, 1.928, 6.94], [1.976, 1.894, 6.971], [2.054, 6.111, 7.083], [5.996, 6.208, 7.202], [2.048, 10.099, 7.159], [5.95, 10.046, 7.309], [5.952, 3.923, 8.313], [1.964, 3.924, 8.268], [2.702, 8.08, 8.605], [1.902, 0.207, 8.766], [5.336, 8.057, 8.864], [5.928, 0.751, 9.061], [0.194, 7.862, 9.289], [5.785, 10.522, 9.83], [3.898, 3.262, 9.818], [7.989, 3.211, 9.813], [0.276, 10.352, 9.921], [3.357, 10.386, 9.97], [3.856, 0.783, 10.34], [7.999, 0.757, 10.344], [1.832, 5.423, 10.577], [6.01, 5.543, 10.515], [5.937, 2.601, 11.143], [1.924, 2.585, 11.3], [7.939, 6.989, 11.499], [3.902, 6.836, 11.787], [1.878, 8.744, 11.807], [5.96, 8.664, 11.947], [3.937, 4.4, 12.074], [7.916, 4.404, 12.106], [5.912, 0.224, 12.26], [1.92, 0.133, 12.252], [3.974, 10.478, 12.295], [7.873, 10.506, 12.309], [7.938, 1.744, 13.05], [3.912, 1.756, 13.061], [5.953, 6.167, 13.208], [1.882, 6.186, 13.216], [5.926, 3.409, 13.761], [1.909, 3.428, 13.781], [3.91, 8.2, 13.896], [7.93, 8.179, 13.9], [5.923, 10.106, 14.348], [1.913, 10.079, 14.272], [3.91, 11.652, 14.789], [7.937, 11.664, 14.802], [3.923, 5.637, 14.796], [7.924, 5.622, 14.84], [5.918, 1.142, 15.18], [1.914, 1.147, 15.184], [3.923, 3.096, 15.6], [7.924, 3.084, 15.59], [5.933, 7.859, 15.769], [1.902, 7.86, 15.775], [5.915, 5.068, 16.361], [1.92, 5.073, 16.352], [3.912, 9.518, 16.468], [7.937, 9.53, 16.481], [5.918, 11.09, 17.285], [1.916, 11.09, 17.294], [3.917, 0.838, 17.353], [7.932, 0.829, 17.36], [3.918, 6.871, 17.36], [7.929, 6.868, 17.369], [5.928, 2.62, 17.445], [1.906, 2.623, 17.445], [3.914, 4.203, 18.228], [7.93, 4.201, 18.24], [5.922, 8.646, 18.375], [1.911, 8.645, 18.38], [5.92, 5.894, 18.949], [1.913, 5.894, 18.946], [3.918, 10.628, 19.138], [7.928, 10.625, 19.143], [5.924, 0.542, 19.521], [1.91, 0.543, 19.524], [3.916, 2.072, 19.932], [7.93, 2.072, 19.937], [3.917, 8.106, 19.991], [7.928, 8.104, 19.99], [5.92, 3.617, 20.368], [1.913, 3.62, 20.368], [3.916, 5.571, 20.769], [7.93, 5.569, 20.762], [5.926, 10.317, 20.991], [1.906, 10.315, 20.99]]}}, {"contact_face": "(010)", "contact_strains_percent": [6.8, -5.0], "area_angstrom2": 96.6, "formula": "Ge88Hf29Rh53", "electron_barrier_eV": 0.68, "hole_barrier_eV": -0.02, "interface_energy_J_per_m2": 0.71, "depth_of_the_deepest_atom_whose_bonding_differs_from_the_bulks_angstrom": 3.5, "k_mesh": [4, 4, 1], "largest_force_eV_per_angstrom": 0.095, "relaxation_settled": true, "thickest_mixed_layer_angstrom": 2.2, "contact_atoms": 82, "contact_atoms_over_3.6_angstrom_from_the_semiconductors": 40, "structure_from_the_learned_potential": {"lattice_angstrom": [[4.013, 8.027, 0.0], [-8.027, 8.027, 0.0], [-0.893, -1.064, 34.053]], "species": ["Hf", "Hf", "Hf", "Hf", "Rh", "Rh", "Rh", "Rh", "Hf", "Rh", "Hf", "Hf", "Rh", "Rh", "Hf", "Rh", "Ge", "Ge", "Rh", "Ge", "Ge", "Rh", "Rh", "Rh", "Ge", "Ge", "Ge", "Ge", "Rh", "Hf", "Ge", "Ge", "Ge", "Ge", "Ge", "Ge", "Ge", "Ge", "Ge", "Ge", "Ge", "Ge", "Ge", "Ge", "Ge", "Ge", "Ge", "Ge", "Ge", "Ge", "Ge", "Ge", "Ge", "Ge", "Ge", "Ge", "Ge", "Ge", "Ge", "Ge", "Ge", "Ge", "Ge", "Ge", "Ge", "Ge", "Ge", "Ge", "Ge", "Ge", "Ge", "Ge", "Ge", "Ge", "Ge", "Ge", "Ge", "Ge", "Ge", "Ge", "Ge", "Ge", "Ge", "Ge", "Ge", "Ge", "Ge", "Ge", "Ge", "Ge", "Ge", "Ge", "Ge", "Ge", "Ge", "Ge", "Ge", "Ge", "Ge", "Ge", "Ge", "Ge", "Ge", "Ge", "Ge", "Ge", "Rh", "Rh", "Rh", "Ge", "Rh", "Ge", "Rh", "Ge", "Ge", "Hf", "Hf", "Rh", "Rh", "Hf", "Rh", "Hf", "Rh", "Rh", "Rh", "Rh", "Hf", "Hf", "Hf", "Hf", "Rh", "Rh", "Rh", "Rh", "Rh", "Rh", "Rh", "Rh", "Hf", "Hf", "Hf", "Hf", "Rh", "Rh", "Rh", "Rh", "Hf", "Hf", "Hf", "Hf", "Rh", "Rh", "Rh", "Rh", "Rh", "Rh", "Rh", "Rh", "Hf", "Hf", "Hf", "Hf", "Rh", "Rh", "Rh", "Rh", "Rh", "Rh", "Rh", "Rh"], "cartesian_positions_angstrom": [[-2.637, 6.781, -12.808], [-7.499, 8.815, -12.778], [-0.516, 10.655, -12.802], [-5.698, 12.703, -12.887], [2.139, 10.017, -12.537], [-3.034, 11.905, -12.458], [-4.955, 8.008, -12.357], [-0.225, 5.71, -12.496], [1.417, 7.645, -11.638], [-4.118, 14.481, -11.442], [-1.409, 13.52, -11.269], [-3.48, 9.67, -11.054], [-2.775, 4.452, -11.289], [-1.133, 8.371, -11.284], [-0.264, 3.457, -11.066], [-6.124, 10.381, -10.128], [-6.297, 7.929, -10.306], [1.267, 10.138, -10.171], [-1.007, 10.927, -10.137], [-1.027, 6.13, -10.164], [-4.436, 12.255, -10.403], [-0.648, 0.862, -10.023], [-3.363, 7.004, -9.935], [1.448, 5.41, -10.124], [-3.775, 4.715, -9.032], [-1.863, 8.769, -8.786], [-6.535, 11.945, -8.215], [1.838, 7.436, -8.63], [-4.181, 9.407, -8.184], [-3.766, 14.34, -8.517], [-0.572, 4.039, -6.81], [-5.05, 7.123, -7.906], [-4.442, 11.941, -6.781], [-7.038, 9.12, -7.989], [-0.046, 8.079, -7.193], [-3.151, 4.064, -6.81], [-2.792, 11.669, -8.657], [0.022, 1.947, -5.686], [-0.045, 6.124, -5.662], [0.048, 10.031, -5.718], [-4.013, 6.107, -5.707], [-4.019, 9.738, -5.728], [-4.026, 14.278, -5.745], [-6.02, 6.02, -4.257], [-6.02, 10.033, -4.257], [2.007, 6.02, -4.257], [-2.007, 2.007, -4.257], [-2.007, 6.02, -4.257], [-2.007, 10.033, -4.257], [-6.02, 8.027, -2.838], [-6.02, 12.04, -2.838], [2.007, 8.027, -2.838], [-2.007, 4.013, -2.838], [-2.007, 8.027, -2.838], [-2.007, 12.04, -2.838], [-4.013, 4.013, -1.419], [-4.013, 8.027, -1.419], [-4.013, 12.04, -1.419], [-8.027, 8.027, -1.419], [0.0, 4.013, -1.419], [0.0, 8.027, -1.419], [-4.013, 6.02, 0.0], [-4.013, 10.033, 0.0], [-4.013, 14.047, 0.0], [0.0, 2.007, 0.0], [0.0, 6.02, 0.0], [0.0, 10.033, 0.0], [-2.007, 2.007, 1.419], [-2.007, 6.02, 1.419], [-2.007, 10.033, 1.419], [-6.02, 6.02, 1.419], [-6.02, 10.033, 1.419], [2.007, 6.02, 1.419], [-2.007, 4.013, 2.838], [-2.007, 8.027, 2.838], [-2.007, 12.04, 2.838], [-6.02, 8.027, 2.838], [-6.02, 12.04, 2.838], [2.007, 8.027, 2.838], [-8.027, 8.027, 4.257], [0.0, 4.013, 4.257], [0.0, 8.027, 4.257], [-4.013, 4.013, 4.257], [-4.013, 8.027, 4.257], [-4.013, 12.04, 4.257], [0.078, 2.029, 5.689], [-0.054, 6.035, 5.712], [0.078, 10.028, 5.729], [-4.112, 6.025, 5.61], [-3.984, 10.034, 5.71], [-4.074, 14.004, 5.694], [-2.162, 5.982, 7.018], [-1.955, 10.082, 7.121], [-2.039, 13.984, 7.102], [-1.879, 2.098, 7.167], [1.953, 6.066, 7.184], [-5.974, 9.962, 7.226], [-2.38, 8.019, 8.343], [-6.79, 7.846, 8.537], [2.386, 8.111, 8.577], [-5.858, 12.036, 8.606], [-1.535, 12.04, 8.627], [-2.024, 4.111, 8.639], [-4.504, 8.669, 9.601], [-3.725, 12.625, 9.721], [-0.628, 7.114, 9.788], [0.277, 11.551, 10.268], [-5.985, 7.024, 10.841], [1.183, 8.479, 10.735], [1.098, 3.523, 10.825], [-1.137, 4.907, 10.83], [-1.022, 9.676, 11.056], [-4.522, 10.692, 11.051], [3.641, 7.778, 11.041], [-3.548, 5.839, 11.049], [-1.427, 2.428, 11.866], [-1.932, 12.268, 11.847], [-4.368, 13.492, 11.979], [-6.903, 9.453, 12.214], [-4.143, 8.339, 12.367], [-1.46, 7.483, 12.132], [1.045, 6.206, 12.183], [-2.41, 10.103, 13.177], [0.297, 3.919, 13.242], [-4.699, 5.935, 13.334], [2.562, 8.123, 13.282], [-5.072, 11.249, 13.587], [0.066, 9.172, 13.657], [-7.035, 7.103, 13.637], [-2.116, 5.192, 13.556], [-1.95, 2.66, 14.507], [0.005, 6.628, 14.559], [-5.053, 8.727, 14.731], [-2.928, 12.593, 14.559], [-0.39, 11.662, 14.851], [-2.535, 7.636, 14.829], [0.456, 1.627, 14.883], [2.575, 5.637, 14.824], [-2.488, 10.196, 15.848], [-4.572, 6.173, 15.963], [2.502, 8.126, 15.918], [0.484, 4.14, 15.866], [0.065, 9.038, 16.267], [-2.02, 5.0, 16.208], [-7.093, 6.913, 16.283], [-4.882, 11.19, 16.301], [0.207, 11.437, 17.422], [-1.74, 7.411, 17.374], [-6.637, 9.366, 17.286], [-4.876, 13.497, 17.624], [-2.34, 12.443, 17.476], [-4.136, 8.477, 17.432], [-1.222, 2.387, 17.381], [0.675, 6.374, 17.375], [-1.56, 9.775, 18.586], [-3.539, 5.83, 18.575], [3.603, 7.919, 18.624], [1.341, 3.682, 18.52], [1.051, 8.649, 18.896], [-1.051, 4.659, 18.911], [-5.962, 6.708, 18.998], [-4.018, 10.712, 18.983], [-3.08, 3.158, 19.917], [-1.03, 7.162, 19.993], [-6.116, 9.232, 19.986], [-3.903, 13.287, 20.066], [-1.527, 12.146, 20.324], [-3.577, 8.247, 20.299], [-0.596, 2.195, 20.238], [1.586, 6.178, 20.11]]}, "structure_relaxed_in_r2scan": {"lattice_angstrom": [[4.013, 8.027, 0.0], [-8.027, 8.027, 0.0], [-0.928, -1.027, 34.071]], "species": ["Hf", "Hf", "Hf", "Hf", "Rh", "Rh", "Rh", "Rh", "Hf", "Rh", "Hf", "Hf", "Rh", "Rh", "Hf", "Rh", "Ge", "Ge", "Rh", "Ge", "Ge", "Rh", "Rh", "Rh", "Ge", "Ge", "Ge", "Ge", "Rh", "Hf", "Ge", "Ge", "Ge", "Ge", "Ge", "Ge", "Ge", "Ge", "Ge", "Ge", "Ge", "Ge", "Ge", "Ge", "Ge", "Ge", "Ge", "Ge", "Ge", "Ge", "Ge", "Ge", "Ge", "Ge", "Ge", "Ge", "Ge", "Ge", "Ge", "Ge", "Ge", "Ge", "Ge", "Ge", "Ge", "Ge", "Ge", "Ge", "Ge", "Ge", "Ge", "Ge", "Ge", "Ge", "Ge", "Ge", "Ge", "Ge", "Ge", "Ge", "Ge", "Ge", "Ge", "Ge", "Ge", "Ge", "Ge", "Ge", "Ge", "Ge", "Ge", "Ge", "Ge", "Ge", "Ge", "Ge", "Ge", "Ge", "Ge", "Ge", "Ge", "Ge", "Ge", "Ge", "Ge", "Ge", "Rh", "Rh", "Rh", "Ge", "Rh", "Ge", "Rh", "Ge", "Ge", "Hf", "Hf", "Rh", "Rh", "Hf", "Rh", "Hf", "Rh", "Rh", "Rh", "Rh", "Hf", "Hf", "Hf", "Hf", "Rh", "Rh", "Rh", "Rh", "Rh", "Rh", "Rh", "Rh", "Hf", "Hf", "Hf", "Hf", "Rh", "Rh", "Rh", "Rh", "Hf", "Hf", "Hf", "Hf", "Rh", "Rh", "Rh", "Rh", "Rh", "Rh", "Rh", "Rh", "Hf", "Hf", "Hf", "Hf", "Rh", "Rh", "Rh", "Rh", "Rh", "Rh", "Rh", "Rh"], "cartesian_positions_angstrom": [[-2.641, 6.772, -12.829], [-7.523, 8.789, -12.795], [-0.543, 10.65, -12.799], [-5.712, 12.655, -12.887], [2.107, 9.991, -12.543], [-3.083, 11.903, -12.444], [-4.991, 7.959, -12.374], [-0.222, 5.697, -12.53], [1.415, 7.63, -11.614], [-4.116, 14.473, -11.466], [-1.451, 13.506, -11.256], [-3.536, 9.65, -11.071], [-2.789, 4.438, -11.324], [-1.148, 8.39, -11.292], [-0.29, 3.434, -11.036], [-6.179, 10.389, -10.009], [-6.281, 7.94, -10.278], [1.243, 10.105, -10.142], [-1.015, 10.93, -10.127], [-1.027, 6.147, -10.192], [-4.469, 12.227, -10.36], [-0.655, 0.861, -10.005], [-3.358, 6.993, -9.964], [1.411, 5.395, -10.126], [-3.739, 4.702, -9.063], [-1.866, 8.767, -8.805], [-6.577, 11.986, -8.175], [1.854, 7.399, -8.574], [-4.185, 9.329, -8.16], [-3.768, 14.333, -8.518], [-0.557, 4.073, -6.746], [-5.015, 7.092, -7.848], [-4.468, 11.974, -6.787], [-7.02, 9.091, -7.935], [-0.048, 8.089, -7.204], [-3.129, 4.04, -6.842], [-2.783, 11.726, -8.652], [0.037, 1.961, -5.683], [-0.038, 6.166, -5.636], [0.059, 10.03, -5.723], [-4.021, 6.027, -5.691], [-4.027, 9.769, -5.734], [-4.022, 14.25, -5.747], [-6.02, 6.02, -4.257], [-6.02, 10.033, -4.257], [2.007, 6.02, -4.257], [-2.007, 2.007, -4.257], [-2.007, 6.02, -4.257], [-2.007, 10.033, -4.257], [-6.02, 8.027, -2.838], [-6.02, 12.04, -2.838], [2.007, 8.027, -2.838], [-2.007, 4.013, -2.838], [-2.007, 8.027, -2.838], [-2.007, 12.04, -2.838], [-4.013, 4.013, -1.419], [-4.013, 8.027, -1.419], [-4.013, 12.04, -1.419], [-8.027, 8.027, -1.419], [0.0, 4.013, -1.419], [0.0, 8.027, -1.419], [-4.013, 6.02, 0.0], [-4.013, 10.033, 0.0], [-4.013, 14.047, 0.0], [0.0, 2.007, 0.0], [0.0, 6.02, 0.0], [0.0, 10.033, 0.0], [-2.007, 2.007, 1.419], [-2.007, 6.02, 1.419], [-2.007, 10.033, 1.419], [-6.02, 6.02, 1.419], [-6.02, 10.033, 1.419], [2.007, 6.02, 1.419], [-2.007, 4.013, 2.838], [-2.007, 8.027, 2.838], [-2.007, 12.04, 2.838], [-6.02, 8.027, 2.838], [-6.02, 12.04, 2.838], [2.007, 8.027, 2.838], [-8.027, 8.027, 4.257], [0.0, 4.013, 4.257], [0.0, 8.027, 4.257], [-4.013, 4.013, 4.257], [-4.013, 8.027, 4.257], [-4.013, 12.04, 4.257], [0.053, 2.024, 5.695], [-0.057, 6.035, 5.693], [0.066, 10.031, 5.703], [-4.109, 6.023, 5.598], [-3.987, 10.033, 5.692], [-4.055, 14.001, 5.687], [-2.154, 6.012, 6.998], [-1.957, 10.1, 7.091], [-2.033, 13.997, 7.1], [-1.913, 2.106, 7.177], [1.958, 6.075, 7.145], [-5.975, 9.967, 7.22], [-2.362, 8.048, 8.329], [-6.824, 7.842, 8.543], [2.372, 8.096, 8.55], [-5.845, 12.064, 8.565], [-1.53, 12.031, 8.597], [-2.019, 4.162, 8.616], [-4.521, 8.694, 9.54], [-3.712, 12.63, 9.681], [-0.628, 7.156, 9.804], [0.274, 11.535, 10.202], [-5.959, 7.011, 10.841], [1.261, 8.489, 10.758], [1.15, 3.524, 10.818], [-1.135, 4.897, 10.84], [-0.99, 9.66, 11.059], [-4.466, 10.697, 11.055], [3.697, 7.79, 11.045], [-3.552, 5.803, 11.026], [-1.359, 2.431, 11.859], [-1.954, 12.25, 11.8], [-4.385, 13.477, 11.968], [-6.835, 9.46, 12.253], [-4.114, 8.336, 12.339], [-1.466, 7.47, 12.153], [1.06, 6.222, 12.142], [-2.364, 10.084, 13.191], [0.383, 3.943, 13.24], [-4.671, 5.932, 13.285], [2.597, 8.105, 13.304], [-5.022, 11.245, 13.606], [0.109, 9.196, 13.66], [-7.022, 7.089, 13.644], [-2.083, 5.177, 13.543], [-1.883, 2.674, 14.491], [0.09, 6.654, 14.549], [-5.013, 8.71, 14.719], [-2.867, 12.593, 14.561], [-0.342, 11.672, 14.872], [-2.476, 7.627, 14.822], [0.499, 1.621, 14.889], [2.629, 5.64, 14.843], [-2.497, 10.172, 15.86], [-4.553, 6.188, 15.924], [2.496, 8.148, 15.922], [0.502, 4.156, 15.868], [0.05, 9.023, 16.267], [-1.977, 5.003, 16.214], [-7.06, 6.933, 16.294], [-4.87, 11.177, 16.301], [0.206, 11.433, 17.413], [-1.771, 7.412, 17.389], [-6.668, 9.384, 17.295], [-4.884, 13.504, 17.609], [-2.336, 12.436, 17.457], [-4.185, 8.468, 17.473], [-1.244, 2.396, 17.405], [0.66, 6.388, 17.376], [-1.599, 9.785, 18.601], [-3.595, 5.815, 18.571], [3.53, 7.912, 18.627], [1.329, 3.713, 18.539], [0.993, 8.656, 18.916], [-1.061, 4.682, 18.919], [-6.007, 6.692, 19.0], [-4.034, 10.724, 18.999], [-3.126, 3.18, 19.92], [-1.1, 7.191, 20.032], [-6.184, 9.211, 19.944], [-3.975, 13.283, 20.053], [-1.579, 12.172, 20.344], [-3.646, 8.272, 20.316], [-0.662, 2.198, 20.271], [1.496, 6.172, 20.121]]}}], "notes_on_the_results": {"notes": ["at hole barriers under 0.02 eV the Fermi level is inside r²SCAN's own valence band, whose holes may hold the barrier up", "in 2 of its 3 cells the two crystals have mixed, so the interface isn't abrupt: the barrier there is that of the mixed layer found, and not of the contact's own crystal and face, and the interface energy includes the heat of that reaction, as far as this thin cell and short search let it go", "the search could add or remove atoms at the chemical potentials given, as if from a reservoir, and the interface energy includes what that gained; had the two crystals been their only source, with pure elements left over, the same cells would give 1.04 J/m², or less if those elements reacted in turn"]}, "run_times": ["structure search with the learned potential PET-MAD, 3 runs (170 to 187 atoms): 806 to 1,160 s each on 16 vCPUs (AMD EPYC).", "r²SCAN relaxation in our DFT code, 2 runs (187 atoms): 379 to 464 s each on 60 vCPUs (AMD EPYC).", "r²SCAN single point in our DFT code (187 atoms): 571 s on 60 vCPUs (AMD EPYC).", "r²SCAN single point in our DFT code, 2 runs (170 to 187 atoms): 150 to 227 s each on 60 vCPUs (AMD EPYC).", "r²SCAN relaxation in our DFT code (170 atoms): 347 s on 16 vCPUs (AMD EPYC)."]}